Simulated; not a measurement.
{"fragment": "O", "formula": "O", "covered_by": "(Cp)*, 3 in the cell, or 1.9 a nm²", "abbreviations": {"Cp": "cyclopentadienyl, C5H5"}, "face": "Ru(0001)", "about": "Part of a network of reactions for the thermal atomic layer deposition of Ru on itself. The slab was cut from the crystal at rev-vdW-DF2's lattice (a = 2.711, c = 4.276 Å), and is 6.4 Å thick, with its lowest 50% of atoms held. In rev-vdW-DF2's tests of this slab with Cl, CO and an adatom, a finer k-mesh than the energies' moved an energy of adsorption by up to 0.01 eV (0.5%), a wider cell (where the site was the same) by 0.01 eV (0.6%), and more held layers by 0.07 eV (3.3%), where the percentages are of those energies' mean size.", "method": "Plane-wave PAW DFT in our DFT code. rev-vdW-DF2 made the structures and vibrations, from starts that learned potentials proposed, and r²SCAN+rVV10, optB88-vdW and RPBE are single points on those structures. optB88-vdW is close kin to rev-vdW-DF2, so their agreement shows little. RPBE has no dispersion, so it binds large fragments too weakly, to the slab and to each other. A star marks what is adsorbed. Energies are electronic, with no zero-point energy unless they say so. PET-MAD ran with D3 dispersion. The slab is Ru100, with its lowest 50 atoms held, in a cell of 1.59 nm² by 22.5 Å, with a dipole correction. Its k-mesh is 2×2 shifted for structures and 3×3 shifted for energies, which are extrapolated from a Gaussian smearing of 0.2 eV. Each energy had a search for lower electronic states. rev-vdW-DF2's also tested for a magnet, and the other methods have spin only where it found one. In a bond or a structure the slab's atoms are marked (s) and the layer's (l), and z is from the slab's highest atom under the layer alone. Atoms count as bonded within 1.22 times the sum of their covalent radii plus 0.1 Å, and hollows of different stacking aren't told apart. Wavenumbers are with the slab held still, so by the reduced mass the stretch of a bond to one of its atoms is too low, by up to about half where that atom is much the lighter. The layer is held still too, so the stretch of a heavy atom's bond to one of its light atoms can be several times too low. The layer's copies are spectators, and whatever the equation names is added to them. Every structure has that same count, which stay whole on the slab but are arranged anew, and its energy is taken against the layer alone, as its own search arranged it, which needn't be the lowest way. What is added can squeeze the spectators into the rest of a small cell, which can cost more than on a wide face at this coverage. Only a metal atom that is added, bare or in a complex, may bond to spectators, and not if one of its ligands is their like. Any other bond to one counts as another species, and so as another step. Whether such a layer would form, or last at a process's temperature, isn't tested here.", "the_layer_alone_in_rev-vdW-DF2": {"copies_by_their_bonds": {"C to 1 Ru (×5)": 3}}, "known_errors": ["Against 9 binding energies of H, O and small molecules on Ru, Rh and Ir, derived from measurements, the mean absolute error was 0.33 eV (29% of the mean size) in rev-vdW-DF2, 0.49 (43%) in r²SCAN+rVV10, 0.33 (29%) in optB88-vdW and 0.29 (25%) in RPBE. In rev-vdW-DF2, all of them were too strong. RPBE's error is mostly that of NH₃ and two alkanes, which it binds too weakly or not at all. In rev-vdW-DF2, 7 differences between them of over 0.2 eV (0.61 on average) were 25% off, and 100% had the right sign. So rev-vdW-DF2 missed our pass mark (0.2 eV and 25%, with differences under 50% off and 85% right in sign). Trends between faces are barely tested. No measured case had a halogen, a precursor or a large ligand, or was on Mo or a compound.", "That check is of clean faces. Among spectators only two values were checked, water's binding among O on Ru and CO's barrier to burning among O on Rh (with 0.44 of a layer, against the measured 0.5), and the mean absolute error was 0.18 eV (20% of the mean size) in rev-vdW-DF2, 0.33 (37%) in r²SCAN+rVV10, 0.18 (21%) in optB88-vdW and 0.27 (30%) in RPBE. These are too few for a pass.", "A lower arrangement may exist. A fragment that is no step's reactant has seldom had such a start.", "Of 161 random states and tops on covered faces, a search twice as long from another seed found one lower by over 0.1 eV for 29 (18%), by 1.12 eV at most, and only a higher one for 25. It found one for 1 of the 2 that had none.", "In 14 random cases with no spin in the narrower cells, VASP's r²SCAN+rVV10 gave the saddles' heights over their two ends within 0.008 eV of this program's on average (1.0% of their mean size), and 0.04 eV at worst."], "search": "The learned potential PET-MAD relaxed 56 starts, and then 32 changes to the lowest. Another learned potential relaxed the lowest again. DFT relaxed 4 of the proposed structures.", "reaction": "H2O(g) → O* + H2(g)", "its_energy_eV": {"covered": {"rev-vdW-DF2": -0.57, "r²SCAN+rVV10": -0.64, "optB88-vdW": -0.63, "RPBE": -0.06, "range": "0.58 eV, 122% of their mean size (0.07 eV without RPBE)", "signs": "agree"}, "clean": {"rev-vdW-DF2": -0.63, "r²SCAN+rVV10": -0.72, "optB88-vdW": -0.68, "RPBE": -0.18}}, "rise_from_the_clean_face_eV": {"rev-vdW-DF2": 0.06, "r²SCAN+rVV10": 0.08, "optB88-vdW": 0.05, "RPBE": 0.12, "range": "0.07 eV, of values near zero (0.03 eV without RPBE)", "signs": "agree"}, "in_rev-vdW-DF2": {"bonded": "O to 3 Ru", "bonded_on_the_clean_face": "O to 3 Ru", "bonds_to_the_slab_Å": {"O1–Ru(s)": [2.0, 2.0, 2.02]}, "bader_charge_e": -0.89, "work_function_eV": {"the_layer_alone": 3.97, "with_it": 3.99}, "wavenumbers_cm-1": "369 399 457", "to_the_nearest_spectators_Å": ["O1–H(l) 2.44", "O1–C(l) 3.44", "O1–H(l) 5.08"], "structure_Å": "O1 0.00 0.00 1.11; Ru(s) -1.42 -0.82 -0.03; Ru(s) 1.43 -0.80 -0.05; Ru(s) -0.01 1.62 -0.05; H(l) 0.49 -1.97 2.46; C(l) 2.66 1.99 2.03; H(l) 4.78 -1.23 2.29"}, "notes": ["Some of the clean face's values are from a cell of another width."], "run_times": ["a search for a fragment's layers with the learned potential PET-MAD (180 atoms): 3,117 s on 16 vCPUs (AMD EPYC).", "anneals by molecular dynamics, and relaxations with a learned potential, and not DFT (130 atoms): 112 s on one shared H100.", "relaxations with a learned potential, and not DFT, 2 runs (130 to 131 atoms): 1 to 2 s each on one shared H100.", "rev-vdW-DF2 relaxation of a slab in our DFT code, 8 runs (130 to 131 atoms): 353 to 2,011 s each on 16 vCPUs (AMD EPYC, Intel Xeon).", "rev-vdW-DF2 single point on a slab in our DFT code, with a search for lower electronic states, 4 runs (130 to 131 atoms): 76 to 1,208 s each on 16 vCPUs (AMD EPYC).", "a search for a fragment's poses with the learned potential PET-MAD (101 atoms): 40 s on 16 vCPUs (AMD EPYC).", "a search for a fragment's poses among spectators with the learned potential PET-MAD (131 atoms): 350 s on 16 vCPUs (AMD EPYC).", "r²SCAN+rVV10 single point on a slab in our DFT code, with a search for lower electronic states, 2 runs (130 to 131 atoms): 313 to 433 s each on 16 vCPUs (AMD EPYC).", "optB88-vdW single point on a slab in our DFT code, with a search for lower electronic states, 2 runs (130 to 131 atoms): 132 to 181 s each on 16 vCPUs (AMD EPYC).", "RPBE single point on a slab in our DFT code, with a search for lower electronic states, 2 runs (130 to 131 atoms): 97 to 126 s each on 16 vCPUs (AMD EPYC).", "rev-vdW-DF2 force constants of an adsorbate by finite differences in our DFT code (131 atoms): 221 s on 16 vCPUs (AMD EPYC)."]}